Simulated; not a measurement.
{"formula": "BiOBr", "space_group": "P4/nmm", "property": "a first look at the phonon spectrum and its stability", "method": {"name": "harmonic phonons in a learned potential, starting from the crystal as relaxed in r²SCAN+rVV10", "program": "the learned potential PET-OMat", "settings": {"potential": "PET-OMat"}, "run_in": "PET-OMat", "by_quantity": ["standard entropy: PET-OMat, harmonic, on a structure that the potential relaxed and DFT didn't, at 298 K", "heat capacity: PET-OMat, harmonic, at constant volume, on a structure that the potential relaxed and DFT didn't, at 298 K", "highest phonon at Γ without LO–TO splitting: PET-OMat, harmonic, on a structure that the potential relaxed and DFT didn't"], "in_general": "The potential, and not DFT, relaxes the crystal. Force constants come from moving each atom in a supercell. A potential has no electric fields or spins, so the LO–TO splitting is missing. In PET-MAD, 14 of 217 non-magnetic crystals known at room temperature have imaginary modes, and nine in ten of the stable ones' entropies lie within 8% of measured ones (CRC Handbook; Robie and Hemingway, 1995). The potential gives the forces, and no DFT is run. Our own scripts relax the crystal, and find the force constants and frequencies at the calculated wavevectors. phonopy interpolates, and the scripts sum over its modes.", "caveats": ["The potential has no electric fields, so a polar insulator's LO–TO splitting is missing, and the top of its spectrum may be too low. PET-OMat learned no dispersion forces, so the low modes that move whole layers, chains or molecules are unsure."]}, "notes": ["Dispersion: every mode's frequency in cm⁻¹ along three lines from Γ, in the reciprocal axes of the conventional cell, up to the wave that doubles the primitive cell. A point with * is interpolated."], "structure": {"origin_choice": 2, "cell": {"a": 3.919, "c": 8.161}, "sites": [["Bi", "2c", 0.25, 0.25, 0.1525], ["O", "2a", 0.75, 0.25, 0], ["Br", "2c", 0.25, 0.25, 0.6576]], "relaxed_in": "r²SCAN+rVV10", "starting_structure": "a measured one from the Crystallography Open Database"}, "values": {"has_no_imaginary_phonon_by_a_learned_potential": true, "lowest_optical_phonon_at_Γ_(negative_if_imaginary)_by_a_learned_potential_in_cm⁻¹": 51, "highest_phonon_at_Γ_without_the_LO_shift_by_a_learned_potential_in_cm⁻¹": 472, "lowest_phonon_among_the_waves_that_double_the_cell_(negative_if_imaginary)_by_a_learned_potential_in_cm⁻¹": 22, "most_imaginary_phonon_(negative_or_0_if_there_is_none)_by_a_learned_potential_in_cm⁻¹": 0, "top_of_the_phonon_spectrum_by_a_learned_potential_in_cm⁻¹": 503, "mean_phonon_frequency_by_a_learned_potential_in_cm⁻¹": 189, "ratio_of_the_lowest_phonon_gap's_upper_edge_to_its_lower_(1_if_there_is_no_gap)_by_a_learned_potential": 1.44, "zero-point_energy_by_a_learned_potential_in_meV_per_atom": 35.1, "vibrational_entropy_at_298_K_by_a_learned_potential_in_J/(K·mol_of_atoms)": 35.2, "harmonic_heat_capacity_at_298_K_by_a_learned_potential_in_J/(K·mol_of_atoms)": 22.7}, "notes_on_the_results": {"notes": ["Harmonic phonons in the learned potential PET-OMat, which learned PBE, from moving each atom in a supercell at least 15 Å across. The potential itself relaxed the crystal, to 24.01 Å³ per atom (15% more than in r²SCAN+rVV10, with c 14% longer), and every value here is for that structure, which DFT didn't relax. The potential has no electric fields, so a polar insulator's LO–TO splitting is missing, and the top of its spectrum may be too low. PET-OMat learned no dispersion forces, so the low modes that move whole layers, chains or molecules are unsure.", "Structure as PET-OMat, and not DFT, relaxed it: {\"group\": \"P4/nmm\", \"origin\": 2, \"cell\": {\"a\": 3.942, \"c\": 9.27}, \"sites\": [[\"Bi\", \"2c\", 0.25, 0.25, 0.137], [\"O\", \"2a\", 0.75, 0.25, 0], [\"Br\", \"2c\", 0.25, 0.25, 0.6884]]} Neighbours: Bi has 4 O at 2.34 Å and 4 Br at 3.22 Å [BiO₄Br₄ square antiprism]. O has 4 Bi at 2.34 Å. Br has 4 Bi at 3.22 Å. The shortest Bi–Bi distance is 3.77 Å.", "Stability: no mode is imaginary at the wavevectors that were calculated, and the interpolation finds none between them, though it can miss a weak instability to a uniform strain.", "At Γ the optical modes are at 51 (×2), 65 (×2), 109, 114 (×2), 126, 163, 273 (×2), 374, 420 (×2) and 472 cm⁻¹. The whole spectrum's top is 503 cm⁻¹.", "On the zone's boundary, where a wave doubles the cell, the lowest mode at each point is 22 cm⁻¹ at Z, 57 cm⁻¹ at X, 57 cm⁻¹ at R, 69 cm⁻¹ at M and 72 cm⁻¹ at A. The softest has 77% of its kinetic energy on Bi and 17% on Br, and moves the atoms mostly along c.", "Branches, with each element's share of their kinetic energy: 12 from 0 to 163 cm⁻¹ (50% Br, 49% Bi); 6 from 235 to 503 cm⁻¹ (98% O). The gap between them is 72 cm⁻¹ wide, and the frequency of its upper edge is 1.44 times that of its lower edge.", "The mean frequency is 189 cm⁻¹. By element it is 94 for Bi, 366 for O and 107 for Br. At 298 K the root-mean-square displacement along one axis, averaged over all directions, is 0.096 Å for Bi, 0.092 Å for O and 0.106 Å for Br.", "The zero-point energy is 35.1 meV per atom, and the vibrational free energy, with it, is −24 meV per atom at 298 K, −163 at 600 K and −405 at 1000 K. At 298 K the entropy is 35.2 and the heat capacity at constant volume 22.7 J/(K·mol of atoms), which is 91% of 3R. These leave out anharmonicity, thermal expansion and any part of the electrons or spins.", "Along (ζ, 0, 0), ζ = 0: 0 (×3), 51 (×2), 65 (×2), 109, 114 (×2), 126, 163, 273 (×2), 374, 420 (×2), 472; ζ = 1/8*: 21, 25, 41, 56, 64, 81, 85, 103, 114, 124, 128, 157, 284, 325, 371, 417, 418, 461; ζ = 1/4: 38, 43, 63, 68, 73, 90, 95, 111, 111, 133, 136, 143, 309, 364, 393, 403, 408, 443; ζ = 3/8*: 51, 52, 61, 84, 84, 87, 93, 106, 123, 129, 142, 145, 341, 360, 368, 393, 417, 421; ζ = 1/2: 57 (×2), 70 (×2), 89 (×2), 98 (×2), 128 (×2), 149 (×2), 360 (×2), 370 (×2), 406 (×2).", "Along (ζ, ζ, 0), ζ = 0: as above; ζ = 1/8*: 27, 30, 57, 71, 74, 85, 91, 100, 117, 125, 130, 152, 282, 360, 366, 408, 414, 457; ζ = 1/4: 48, 53, 69, 81, 84, 101, 102, 111, 120, 128, 131, 145, 249, 351, 366, 369, 436, 456; ζ = 3/8*: 56, 71, 82, 83, 85, 99, 111, 120, 128, 129, 139, 150, 238, 302, 322, 328, 460, 466; ζ = 1/2: 69 (×2), 90 (×2), 93 (×2), 121 (×2), 125 (×2), 151 (×2), 253 (×2), 305 (×2), 472 (×2).", "Along (0, 0, ζ), ζ = 0: as above; ζ = 1/8*: 8, 10 (×2), 52 (×2), 65 (×2), 106, 113 (×2), 130, 162, 273 (×2), 374, 420 (×2), 477; ζ = 1/4*: 15, 18 (×2), 53 (×2), 66 (×2), 99, 111 (×2), 138, 160, 274 (×2), 374, 420 (×2), 488; ζ = 3/8*: 20, 22 (×2), 55 (×2), 68 (×2), 94, 109 (×2), 144, 158, 274 (×2), 374, 420 (×2), 499; ζ = 1/2: 22, 24 (×2), 55 (×2), 69 (×2), 92, 107 (×2), 146, 157, 274 (×2), 374, 420 (×2), 503."]}, "run_times": {"this_calculation": ["The learned potential PET-OMat, relaxation, and finite-displacement phonons in a supercell (192 atoms, 36 displacements): 36 s on 4 vCPUs (AMD EPYC).", "phonopy, phonon spectrum and thermal properties from given force constants (6 atoms): 2 s on 4 vCPUs (AMD EPYC).", "phonopy, phonon dispersion from given force constants (6 atoms): 1 s on 4 vCPUs (AMD EPYC).", "Together these used 2.6 vCPU-minutes."]}}